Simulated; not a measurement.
{"formula": "Na2ZnSn2S6", "space_group": "Fdd2", "property": "electronic permittivity and Born charges", "method": {"name": "HSE06 perturbation theory, with the ions held, on the structure from r²SCAN+rVV10", "program": "dft", "known_error": "In our tests of HSE06 on 19 crystals without moments, the electronic permittivity was typically 2% from the measured one, and at worst 35% too low."}, "notes": ["Those differ slightly, which adds to the error of any difference between the runs, and can by itself fail a check.", "The indices and the reflectance, at normal incidence, hold well below the gap and above the vibrations, and the polarisability is by Clausius and Mossotti's relation. A single permittivity is a mean over directions, and the single index and the reflectance follow from the mean electronic permittivity. The principal indices are listed lowest first, and the birefringence is their spread.", "Tensors have x along a and y in the plane of a and b, and a Born tensor is that of the atom at its site's listed position, with a row for each direction of the field. An element's sites are numbered in the structure's order.", "The structure's stability wasn't tested in HSE06.", "The values leave out spin–orbit coupling.", "The remaining notes are on the crystal's structure and ground state.", "The gap in r²SCAN+rVV10 is typically 20 to 30% too narrow, by our tests."], "caution": "Some of these results are doubtful; see the notes after them.", "values": {"electronic_permittivity": 4.39, "refractive_index": 2.1, "principal_refractive_indices": [2.032, 2.112, 2.144], "birefringence": 0.112, "reflectance_below_the_gap": 0.125, "electronic_polarisability_Å3_per_formula_unit": 35.0, "electronic_permittivity_tensor": [[4.6, 0, 0], [0, 4.46, 0], [0, 0, 4.13]], "born_charges_e": [{"site": "Na", "mean": 1.21, "tensor": [[1.14, -0.1, -0.22], [0.04, 1.17, -0.19], [-0.06, -0.07, 1.32]]}, {"site": "Zn", "mean": 1.86, "tensor": [[1.83, -0.33, 0], [0.53, 2.3, 0], [0, 0, 1.47]]}, {"site": "Sn", "mean": 2.93, "tensor": [[3.28, 0.34, 0.66], [0.19, 3.08, 0.08], [0.63, 0.16, 2.42]]}, {"site": "S1", "mean": -1.73, "tensor": [[-1.5, 0.45, -0.13], [0.31, -2.04, 0.04], [0.01, -0.06, -1.65]]}, {"site": "S2", "mean": -1.69, "tensor": [[-2.3, 0.12, 0.76], [0.13, -1.22, -0.1], [0.68, -0.06, -1.55]]}, {"site": "S3", "mean": -1.65, "tensor": [[-1.53, 0.25, 0.39], [0.26, -2.15, -0.3], [0.3, -0.39, -1.27]]}]}, "structure": {"cell": {"a": 13.008, "b": 23.448, "c": 7.241}, "sites": [["Na", "16b", 0.0785, 0.2005, 0], ["Zn", "8a", 0, 0, 0.2376], ["Sn", "16b", 0.1225, 0.1111, 0.5143], ["S", "16b", 0.0372, 0.4208, 0.5545], ["S", "16b", 0.0547, 0.3629, 0.0762], ["S", "16b", 0.1044, 0.2648, 0.6724]], "relaxed_in": "r²SCAN+rVV10", "starting_structure": "a measured one from the Crystallography Open Database"}, "ground_state": {"method": "r²SCAN+rVV10", "program": "dft", "energy_above_hull_meV_per_atom": 45, "magnetic_order": "none"}, "notes_on_the_results": {"notes": ["The field's k-mesh was a little too coarse. So HSE06's response is corrected by two thirds of the change that r²SCAN shows from that mesh to a converged one, since HSE06's electronic permittivity changed by about that share in our tests. Uncorrected, the mean electronic permittivity is 4.33."]}, "run_times": {"this_property": ["HSE06 single point (22 atoms, 12 k-points): 65 s on 16 vCPUs (Intel Xeon).", "HSE06 DFPT permittivity and Born charges with their ground state (22 atoms, 12 k-points): 21 min on 32 vCPUs (Intel Xeon).", "r²SCAN DFPT permittivity and Born charges with their ground state (22 atoms, 12 k-points): 2.7 min on 16 vCPUs (Intel Xeon).", "r²SCAN DFPT permittivity and Born charges with their ground state (22 atoms, 32 k-points, further k-points of its own for the field's response): 45 s on 16 vCPUs (AMD EPYC).", "Together these used 12 vCPU-hours."]}}